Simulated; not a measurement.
{"formula": "Tl2F3", "space_group": "C2/m", "property": "orbital make-up of the electronic states", "method": {"name": "r²SCAN, with Löwdin's projections of the states", "program": "our DFT code", "known_error": "In our tests on 61 crystals, our DFT code and VASP agreed within 0.05 eV on a centre and 1 point on a share nine times in ten, but another choice of orbitals often changes a share by 10 to 60% of itself, and typically moves a centre by 0.1 eV, or by 0.3 for an early metal's d and 0.7 for a metal's p."}, "notes": ["Our DFT code projects the states on free atoms' orbitals, made orthogonal by Löwdin's method, and our own script averages over energy, so counts and shares are approximate.", "A shell's centre is the mean energy of the middle 80% of its filled states, over all its element's atoms, and its marks are the means around their 10% and 90% points. Its count includes its share of the bonds, so a formally empty shell has one too.", "What a shell has below the lowest energy that is counted, as in the 2s bands of N, O and F, is left out, so its count can be short.", "Energies are from the valence-band top, and states are counted down to −12 eV, or −17 for Tl 6s. A shell may have gaps between its marks, so its centre is a mean and needn't be a level. Weight in a distant band can pull a mark far out, and the centre too.", "The shares of the highest filled and the lowest empty state are means over any states that are degenerate with them. Those within 0.3 eV can differ, since a flatter band nearby can outweigh that state.", "The rest of the states lies in shells that aren't named, such as most elements' outer s, or in no orbital, as between the atoms.", "These states are calculated without spin–orbit coupling, which would split Tl 6p.", "The remaining notes are on the crystal's structure and ground state.", "The gap of a halide in r²SCAN is typically 25 to 35% too narrow, by our tests."], "values": {"filled_shells": {"Tl 6s": {"electrons_per_atom": 1.4, "centre_eV": -2.96, "lower_mark_eV": -6.0, "upper_mark_eV": -0.2}, "Tl 6p": {"electrons_per_atom": 0.6, "centre_eV": -2.92, "lower_mark_eV": -5.3, "upper_mark_eV": -0.5}, "F 2p": {"electrons_per_atom": 5.6, "centre_eV": -2.8, "lower_mark_eV": -4.7, "upper_mark_eV": -1.6}}, "shares_within_0.3_eV_of_the_valence_band_top_percent": {"Tl 6s": 46, "F 2p": 41, "Tl 6p": 10, "the rest": 2}, "shares_within_0.3_eV_of_the_conduction_band_bottom_percent": {"Tl 6s": 56, "F 2p": 24, "Tl 6p": 13, "the rest": 6}, "shares_of_the_highest_filled_state_percent": {"Tl 6s": 62, "F 2p": 32, "Tl 6p": 5, "the rest": 1}, "shares_of_the_lowest_empty_state_percent": {"Tl 6s": 54, "F 2p": 23, "Tl 6p": 16, "the rest": 7}}, "structure": {"cell": {"a": 16.141, "b": 4.527, "c": 5.501, "beta": 99.14}, "sites": [["Tl", "4i", 0.05, 0, 0.3263], ["Tl", "4i", 0.3035, 0, 0.2439], ["F", "4i", 0.0852, 0, 0.971], ["F", "4i", 0.1864, 0, 0.506], ["F", "4i", 0.4152, 0, 0.6556]], "relaxed_in": "r²SCAN", "starting_structure": "a calculated one from the Alexandria database"}, "ground_state": {"method": "r²SCAN", "program": "our DFT code", "energy_above_hull_meV_per_atom": 59, "magnetic_order": "none"}, "run_times": {"this_property": ["Our DFT code, r²SCAN single point with density of states (10 atoms, 180 k-points, 1,690-point k-mesh for the density of states): 42 s on 16 vCPUs (Intel Xeon)."]}}